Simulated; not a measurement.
{"formula": "KUSiO5", "space_group": "C2/c", "property": "electric field gradients and quadrupole couplings", "method": {"name": "r²SCAN+U (U = 1 eV on uranium)", "program": "dft", "known_error": "In our tests on 74 crystals, none a known magnet or with a U, 83 quadrupole couplings lay typically 10% from the measured ones, but small ones can be far off, and in four salts with nearly degenerate d orbitals Fe's Mössbauer splittings were mostly 1.6 to 3 times too large."}, "notes": ["The gradients are for atoms at rest. Vzz is the tensor's principal value of largest size. A coupling is the size of eQVzz/h, for the isotope's tabulated quadrupole moment Q (Stone, IAEA, INDC(NDS)-0833, 2021). A site's number counts its element's sites in the structure's order.", "Spin–orbit coupling is left out, which can move the gradients at and beside U. In our tests it moved some heavy elements' by next to nothing, and Bi's in Bi₂Se₃ by over half.", "The gradients are those of the magnetic state, whose order, uneven filling of the orbitals or slight distortion can give a site a gradient or an asymmetry that the structure's symmetry forbids. Where it makes a site's atoms differ, the largest is given. An NQR line leaves out the hyperfine field of that order, which would split it.", "The remaining notes are on the crystal's structure and ground state.", "The ground state's moments on uranium are the spins alone, without the orbital moments that spin–orbit coupling brings. The real moments on uranium, and their order, may be quite different, or they may vanish.", "In our tests on UO₂, CeO₂ and CeF₃, the gap in r²SCAN+U was about 1 to 3 eV too narrow (against the measured gaps in Chen and Kaltsoyannis, J. Phys. Chem. C 126, 11426, 2022; Lukens et al., Chemical Science, 2023; and Itoh et al., Journal of Luminescence, 2009).", "With spin–orbit coupling a gap in r²SCAN+U is usually too narrow, so it needn't be nearer the real one than the gap without.", "r²SCAN+U can choose the wrong magnetic order, or give one to a crystal that really has none."], "caution": "Some of these results are doubtful; see the notes after them.", "values": {"sites": {"K": {"Vzz_1e21_V_per_m2": -3.43, "asymmetry": 0.93, "Vzz_axis": "along b (towards a neighbouring O)", "isotope": "39K", "quadrupole_coupling_size_MHz": 5.0, "highest_NQR_line_MHz": 2.84}, "U": {"Vzz_1e21_V_per_m2": null}, "Si": {"Vzz_1e21_V_per_m2": -0.57, "asymmetry": 0.4}, "O1": {"Vzz_1e21_V_per_m2": 2.33, "asymmetry": 0.01, "isotope": "17O", "quadrupole_coupling_size_MHz": 1.44, "highest_NQR_line_MHz": 0.433}, "O2": {"Vzz_1e21_V_per_m2": 5.26, "asymmetry": 0.15, "isotope": "17O", "quadrupole_coupling_size_MHz": 3.26, "highest_NQR_line_MHz": 0.972}, "O3": {"Vzz_1e21_V_per_m2": 5.56, "asymmetry": 0.09, "isotope": "17O", "quadrupole_coupling_size_MHz": 3.44, "highest_NQR_line_MHz": 1.03}}}, "structure": {"cell": {"a": 7.194, "b": 9.441, "c": 7.887, "beta": 115.3}, "sites": [["K", "4e", 0, 0.3375, 0.25], ["U", "4a", 0, 0, 0], ["Si", "4e", 0, 0.687, 0.25], ["O", "4e", 0, 0.0693, 0.25], ["O", "8f", 0.0836, 0.2117, 0.6271], ["O", "8f", 0.185, 0.4176, 0.8885]], "relaxed_in": "r²SCAN+U (U = 1 eV on uranium)", "starting_structure": "a calculated one from the Alexandria database"}, "ground_state": {"method": "r²SCAN+U", "program": "dft", "energy_above_hull_meV_per_atom": 42, "magnetic_order": "antiferromagnetic"}, "notes_on_the_results": {"notes": ["In 10²¹ V/m², Vzz comes out as +44.2 (asymmetry 0.36) at U. That isn't given as a value, since the f shell may be partly filled, and this calculation can't be relied on for which of its orbitals are filled.", "Where the asymmetry is near 1, Vzz's sign and axis say little.", "The remaining notes are on the crystal's structure and ground state.", "The electrons with a U may settle in several states, and this is the lowest that a search found in this cell."]}, "run_times": {"this_property": ["r²SCAN+U single point with electric field gradients (16 atoms, 160 k-points, spin-polarised): 56 s on 16 vCPUs (Intel Xeon)."]}}